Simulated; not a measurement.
{"reaction": "SbBr3 + NH3 → SbBr2(NH2) + HBr", "what": "Exchange of Br in antimony tribromide with NH3, in the gas", "ligands": {"NH2": "amido"}, "about": "Each species is calculated as one uncharged molecule in vacuum, in its lowest form found, whatever its form in a real solid, liquid or vapour. Molecules are chosen to fill series, and some have never been made.", "series": ["Exchange of Br in MBr3 with NH3, in the gas", "Exchange of X in SbX3 with NH3, in the gas", "Exchange of Br in SbBr3 with a co-reactant, in the gas"], "method": {"program": "The DFT code, in Gaussian basis sets, with all electrons and scalar relativity (X2C).", "structures": "Shapes, conformers and spins were searched with the learned potential OrbMol-v2. The lowest few of each spin were then relaxed in PBE0-D3(BJ), which also gave the harmonic vibrations. That used x2c-TZVPPall on C and H, and the energies' basis on other atoms.", "energies": "Single points on those structures, each with a search for lower electronic states, in x2c-TZVPPall (quadruple zeta from K on) with added diffuse functions, and with no counterpoise correction. Open shells are unrestricted, and so is a singlet where that lowers it. Each species has the spin that is lowest in ωB97M-V, which is the main method. ωB97M(2) is a double hybrid.", "CCSD(T)": "On restricted Hartree–Fock orbitals, in x2c-TZVPPall, plus MP2's change on going to x2c-QZVPPall with added diffuse functions. Hf to Hg instead have cc-pwCVTZ-PP and cc-pwCVQZ-PP, with core potentials. The valence is correlated, with any shells just under it, and the rest is frozen. It isn't extrapolated to a complete basis.", "thermal_terms": "An ideal gas at 1 bar, of rigid rotors with PBE0-D3(BJ)'s unscaled harmonic vibrations. The entropy of modes under about 100 cm⁻¹ is damped by Grimme's formula. Only one conformer counts, so entropies and free energies of floppy molecules are rough. All the methods share these terms, and the spin–orbit shift.", "charges_and_bond_orders": "Intrinsic charges and spin populations come from the DFT code's own form of intrinsic atomic orbitals, and bond orders are Wiberg–Mayer indices in similar orbitals.", "spin_orbit_coupling": "Its shift is that of self-consistent two-component PBE0, in a triple-zeta basis with spin–orbit core potentials on heavy atoms. A light degenerate radical has its first-order lowering instead, and a free F, Cl or Br atom has its hydride's shift plus that lowering (an atom's from the DFT code's built-in PBE atom)."}, "check_against_measurements": "This reaction counts as unchecked, as the check had too few cases like it. On 30 measured exchange enthalpies (nearly all the mean, per ligand, of replacing all of a centre's halides, methyls or hydrides with HF or water), ωB97M-V is off by a mean of 5 kJ/mol (11%), and passes the marks that were set beforehand.", "check_of_the_search": "Of 139 random reactions that were searched again, with 2.5 times the effort and other random starts, 0 of 263 species and 2 of 32 saddles came out over 4 kJ/mol lower. The largest fall in a barrier was 41 kJ/mol (13%). The reaction enthalpies moved by a mean of 0.1 kJ/mol (0.04%). That leaves out 1 whose repeat hadn't ended.", "products_less_reactants": {"enthalpy_at_298_K_kJ_per_mol": {"ωB97M-V": 74.7, "PBE0-D3(BJ)": 82.7, "r²SCAN-D4": 80.5, "ωB97M(2)": 75.9, "CCSD(T)": 74.1}, "agreement": "The 5 values agree on its sign. They span 9 kJ/mol, or 11% of ωB97M-V's.", "its_parts_kJ_per_mol": {"ωB97M-V electronic energy": 84.5, "spin–orbit shift": 0.8, "PBE0-D3(BJ) zero-point energy": -10.0, "heating to 298 K": -0.6}, "PBE0-D3(BJ)_entropy_at_298_K_J_per_mol_K": 15, "ωB97M-V_Gibbs_energy_at_1_bar_kJ_per_mol": {"298 K": 70, "500 K": 66, "700 K": 61}, "D3(BJ)_dispersion's_part_of_PBE0's_value_kJ_per_mol": 0.7}, "barrier": {"path": "One step, in the reactant's spin, in which one molecule of the co-reactant binds to the centre, and passes a hydrogen to the leaving ligand's donor atom. No other mechanism was searched, and one may be faster. Any complex of the two reactants isn't calculated here. Where a Lewis acid meets a base such as NH3 or H2O, the barrier from their complex can be higher by 100 kJ/mol or more.", "search": "It's the lowest found in 16 tries with the learned potential OrbMol-v2, refined in ωB97M-V. It was followed downhill to both sides in ωB97M-V too.", "check_against_measurements": "This kind of step is unchecked, as the check had no such case. A check on 9 measured activation energies (of β-hydride elimination from alkyls of B, Al and Ga, and of the decay of SiH4, Si2H6 and GeH4) missed its marks, as only 5 gave a saddle in PBE0. With ωB97M-V added for such saddles, 9 of the same cases give one, and ωB97M-V is off by a mean of 10 kJ/mol (6.3%), and most on Si2H6, whose saddle lies under its products. Its changes between like molecules are 83% off, and too few are clear for a verdict.", "notes": ["PBE0-D3(BJ) gave no saddle here that could be followed down to both sides, so for this barrier the structures and vibrations of the saddle and the reactants are ωB97M-V's.", "In enthalpy the saddle lies below the separate products, so parting those takes more than this barrier."], "from_the_separate_reactants_to_the_saddle_without_tunnelling": {"enthalpy_at_298_K_kJ_per_mol": {"ωB97M-V": 54.6, "PBE0-D3(BJ)": 48.0, "r²SCAN-D4": 45.1, "ωB97M(2)": 54.9, "CCSD(T)": 51.9}, "agreement": "The 5 values agree on its sign. They span 10 kJ/mol, or 18% of ωB97M-V's.", "its_parts_kJ_per_mol": {"ωB97M-V electronic energy": 65.1, "spin–orbit shift": 0.8, "ωB97M-V zero-point energy": -6.6, "heating to 298 K": -4.6}, "ωB97M-V_entropy_at_298_K_J_per_mol_K": -138, "ωB97M-V_Gibbs_energy_at_1_bar_kJ_per_mol": {"298 K": 96, "500 K": 125, "700 K": 153}, "D3(BJ)_dispersion's_part_of_PBE0's_value_kJ_per_mol": -9.2}, "saddle_in_ωB97M-V_with_PBE0's_charges_and_orders": {"imaginary_wavenumber_cm⁻¹": 239, "breaking": [{"bond": "N–H", "length_Å": 1.548, "order": 0.27}, {"bond": "Sb–Br", "length_Å": 3.543, "order": 0.07}], "forming": [{"bond": "Br–H", "length_Å": 1.54, "order": 0.68}, {"bond": "Sb–N", "length_Å": 2.064, "order": 0.79}], "moving_hydrogen's_intrinsic_charge_e": 0.2, "centre's_intrinsic_charge_e": 1.01, "atoms_Å": "Sb 0.000 0.000 0.000; Br 1.670 0.095 1.828; Br 1.235 3.097 -1.198; Br -1.674 -1.467 1.155; N -0.842 1.787 0.599; H 0.135 2.679 -0.204; H -1.799 1.901 0.282; H -0.823 1.890 1.608"}}, "rates": {"method": "Transition-state theory for this one path, with no tunnelling or recrossing, for a free precursor molecule in 100 Pa of the co-reactant. It's capped where the step or its reverse would outrun the collisions of hard spheres 5 Å across. Where the two bind by over about 90 kJ/mol, most of the precursor can be held as their complex, and reacts more slowly than this. It's the forward rate alone, in the high-pressure limit, so a small molecule at a reactor's pressure can be far slower, and a surface far faster. The rates aren't checked against measurements, and an error of 10 kJ/mol changes one 8-fold at 300 °C. The methods share their entropies, whose error can be tenfold too, and isn't in the spread.", "200 °C": {"log10_of_the_rate_per_s": {"ωB97M-V": -3.3, "PBE0-D3(BJ)": -2.6, "r²SCAN-D4": -2.3, "ωB97M(2)": -3.4, "CCSD(T)": -3.1}, "spread_across_methods_in_powers_of_ten": 1.1, "in_ωB97M-V": {"set_by": "the saddle", "ΔH_kJ_per_mol": 55, "log10_of_the_prefactor_of_exp(−ΔH/RT)_per_s": 2.7}}, "300 °C": {"log10_of_the_rate_per_s": {"ωB97M-V": -2.2, "PBE0-D3(BJ)": -1.6, "r²SCAN-D4": -1.4, "ωB97M(2)": -2.3, "CCSD(T)": -2.0}, "spread_across_methods_in_powers_of_ten": 0.9, "in_ωB97M-V": {"set_by": "the saddle", "ΔH_kJ_per_mol": 56, "log10_of_the_prefactor_of_exp(−ΔH/RT)_per_s": 2.9}}, "400 °C": {"log10_of_the_rate_per_s": {"ωB97M-V": -1.4, "PBE0-D3(BJ)": -0.9, "r²SCAN-D4": -0.7, "ωB97M(2)": -1.5, "CCSD(T)": -1.2}, "spread_across_methods_in_powers_of_ten": 0.8, "in_ωB97M-V": {"set_by": "the saddle", "ΔH_kJ_per_mol": 57, "log10_of_the_prefactor_of_exp(−ΔH/RT)_per_s": 3.0}}}, "species": [{"species": "SbBr3", "name": "antimony tribromide", "formula": "Br3Sb", "spin": "singlet", "starts_relaxed": {"by the learned potential": 16, "by DFT, until clearly higher": 3}, "in_PBE0-D3(BJ)": {"bonds_to_the_centre": [{"ligand": "Br", "count": 3, "distances_Å": {"Sb–Br": 2.493}, "bond_order": 0.91, "relaxed_force_constant_N_per_m": 179, "ligand's_intrinsic_charge_e": -0.29}], "angles_degrees": {"Br–Sb–Br": [98]}, "centre's_charge_e": {"intrinsic": 0.87, "Bader": 1.36}, "dipole_moment_D": 2.07, "highest_filled_level_eV": -8.09, "orbital_gap_eV": 5.92, "zero_point_energy_kJ_per_mol": 6.1, "entropy_at_298_K_J_per_mol_K": 368, "strongest_harmonic_infrared_bands_[cm⁻¹,km/mol]": [[251, 91], [259, 9]], "atoms_Å": "Sb 0.000 0.000 0.000; Br 2.048 -1.211 -0.745; Br 1.031 2.230 0.425; Br -0.075 -0.822 2.353"}}, {"species": "NH3", "name": "ammonia", "formula": "H3N", "smiles": "N", "spin": "singlet"}, {"species": "SbBr2(NH2)", "name": "amidodibromoantimony", "formula": "H2Br2NSb", "spin": "singlet", "starts_relaxed": {"by the learned potential": 24, "by DFT, until clearly higher": 3}, "in_PBE0-D3(BJ)": {"bonds_to_the_centre": [{"ligand": "Br", "count": 1, "distances_Å": {"Sb–Br": 2.529}, "bond_order": 0.83, "relaxed_force_constant_N_per_m": 159, "ligand's_intrinsic_charge_e": -0.36}, {"ligand": "Br", "count": 1, "distances_Å": {"Sb–Br": 2.496}, "bond_order": 0.9, "relaxed_force_constant_N_per_m": 180, "ligand's_intrinsic_charge_e": -0.31}, {"ligand": "NH2", "count": 1, "distances_Å": {"Sb–N": 2.002}, "bond_order": 0.94, "relaxed_force_constant_N_per_m": 271, "ligand's_intrinsic_charge_e": -0.32}], "angles_degrees": {"Br–Sb–Br": [98], "Br–Sb–N": [93, 101]}, "centre's_charge_e": {"intrinsic": 0.99, "Bader": 1.47}, "dipole_moment_D": 2.36, "highest_filled_level_eV": -7.86, "orbital_gap_eV": 5.91, "zero_point_energy_kJ_per_mol": 70.7, "entropy_at_298_K_J_per_mol_K": 376, "strongest_harmonic_infrared_bands_[cm⁻¹,km/mol]": [[240, 40], [255, 30], [530, 201], [1548, 30], [3642, 25]], "atoms_Å": "Sb 0.000 0.000 0.000; Br 1.031 -2.117 0.923; Br 1.759 1.594 0.773; N -1.256 0.504 1.476; H -0.808 0.636 2.374; H -2.040 -0.127 1.583"}}, {"species": "HBr", "name": "hydrogen bromide", "formula": "HBr", "smiles": "Br", "spin": "singlet"}], "run_times": ["search over shapes, conformers and spins, with the learned potential OrbMol-v2, 4 runs (2 to 6 atoms): 10 to 21 s each on 4 vCPUs (AMD EPYC, Intel Xeon).", "PBE0-D3(BJ) relaxations and vibrations, in the DFT code, 4 runs (2 to 6 atoms): 6 to 466 s each on 4 vCPUs (AMD EPYC).", "single points in four functionals, with PBE0's charges and bond orders, in the DFT code, 6 runs (2 to 6 atoms): 7 to 111 s each on 4 vCPUs (AMD EPYC).", "PBE0 single points without and with spin–orbit coupling, in the DFT code, 7 runs (2 to 8 atoms): 3 to 18 s each on 4 vCPUs (AMD EPYC).", "CCSD(T) in a triple-zeta basis, and MP2 in a quadruple-zeta one, in the DFT code, 4 runs (4 to 8 atoms): 28 to 123 s each on 16 vCPUs (AMD EPYC).", "CCSD(T) in a triple-zeta basis, and MP2 in a quadruple-zeta one, in the DFT code, 3 runs (2 to 4 atoms): 3 to 4 s each on 4 vCPUs (AMD EPYC).", "search for the saddle point, with the learned potential OrbMol-v2 (8 atoms): 88 s on 4 vCPUs (AMD EPYC).", "PBE0-D3(BJ) saddle search and vibrations, in the DFT code (8 atoms): 319 s on 8 vCPUs (AMD EPYC).", "ωB97M-V saddle search, relaxations and vibrations, in the DFT code (8 atoms): 1,004 s on 8 vCPUs (AMD EPYC).", "single points in four functionals, with PBE0's charges and bond orders, in the DFT code (8 atoms): 114 s on 8 vCPUs (AMD EPYC)."]}